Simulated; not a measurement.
{"formula": "TaV2Sn", "space_group": "P4/mmm", "property": "electric field gradients and quadrupole couplings", "method": {"name": "r²SCAN", "program": "dft", "known_error": "In our tests on 74 crystals, none a known magnet or with a U, 83 quadrupole couplings lay typically 10% from the measured ones, but small ones can be far off, and in four salts with nearly degenerate d orbitals Fe's Mössbauer splittings were mostly 1.6 to 3 times too large."}, "notes": ["The gradients are for atoms at rest. Vzz is the tensor's principal value of largest size. A coupling is the size of eQVzz/h, for the isotope's tabulated quadrupole moment Q (Stone, IAEA, INDC(NDS)-0833, 2021).", "Spin–orbit coupling is left out, which can move the gradients at and beside Ta and Sn. In our tests it moved some heavy elements' by next to nothing, and Bi's in Bi₂Se₃ by over half.", "The gradients are those of the magnetic state, whose order, uneven filling of the orbitals or slight distortion can give a site a gradient or an asymmetry that the structure's symmetry forbids. Where it makes a site's atoms differ, the largest is given. An NQR line leaves out the hyperfine field of that order, which would split it.", "The remaining notes are on the crystal's structure and ground state.", "r²SCAN can give a metal moments that are too large, or that the real one lacks, and can choose the wrong order."], "caution": "Some of these results are doubtful; see the notes after them.", "values": {"sites": {"Ta": {"Vzz_1e21_V_per_m2": -25.6, "asymmetry": 0.0, "isotope": "181Ta", "quadrupole_coupling_size_MHz": 1963, "highest_NQR_line_MHz": 421}, "V": {"Vzz_1e21_V_per_m2": -6.07, "asymmetry": 0.3, "Vzz_axis": "at right angles to c", "isotope": "51V", "quadrupole_coupling_size_MHz": 7.63, "highest_NQR_line_MHz": 1.62}, "Sn": {"Vzz_1e21_V_per_m2": 6.1, "asymmetry": 0.0}}}, "structure": {"cell": {"a": 4.367, "c": 3.446}, "sites": [["Ta", "1a", 0, 0, 0], ["V", "2e", 0, 0.5, 0.5], ["Sn", "1c", 0.5, 0.5, 0]], "relaxed_in": "r²SCAN", "starting_structure": "a calculated one from the Alexandria database"}, "ground_state": {"method": "r²SCAN", "program": "dft", "energy_above_hull_meV_per_atom": 35, "magnetic_order": "antiferromagnetic"}, "notes_on_the_results": {"notes": ["By Löwdin's projections, V's d orbitals hold 3.99 electrons, and dxy + dx²−y² − (dxz + dyz)/2 − dz² is −0.15, with z along the axis of Vzz. These counts move charge from anions to cations, so they compare only between sites with like neighbours, and to about 0.03 electron. A positive imbalance makes Vzz more positive, but uneven p orbitals, which aren't counted, often outweigh it.", "At Ta and Sn, a coarser mesh of k-points may change the gradient by up to a quarter, or by 0.04 × 10²¹ V/m² where it is small."]}, "run_times": {"this_property": ["r²SCAN single point with electric field gradients, 2 runs (8 atoms, spin-polarised): 23 s (1,440 k-points) and 33 s (3,042 k-points) on 16 vCPUs (Intel Xeon).", "r²SCAN single point (8 atoms, 640 k-points, spin-polarised): 38 s on 4 vCPUs (Intel Xeon).", "Together these used 17 vCPU-minutes."]}}